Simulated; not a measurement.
{"formula": "NaAg(BF4)2", "space_group": "R-3", "property": "band gap", "method": {"name": "HSE06, without phonons or spin–orbit coupling, but for the values that name the coupling", "program": "dft"}, "notes": ["The change that spin–orbit coupling makes to the gap is from HSE06 made self-consistent with it.", "Coordinates of k are in the reciprocal axes of the conventional cell."], "values": {"band_gap_eV": 6.14, "gap_type": "direct", "valence_top_at": "Γ", "conduction_bottom_at": "Γ", "least_direct_gap_eV": 6.14, "band_gap_with_spin_orbit_eV": 6.0, "least_direct_gap_with_spin_orbit_eV": 6.0}, "structure": {"cell": {"a": 5.031, "c": 18.737}, "sites": [["Na", "3a", 0, 0, 0], ["Ag", "3b", 0, 0, 0.5], ["B", "6c", 0, 0, 0.264], ["F", "6c", 0, 0, 0.3385], ["F", "18f", 0.0358, 0.4655, 0.4276]], "relaxed_in": "r²SCAN", "starting_structure": "a calculated one from the Alexandria database"}, "ground_state": {"method": "r²SCAN", "program": "dft", "energy_above_hull_meV_per_atom": 22, "band_gap_eV": 4.46, "magnetic_order": "none"}, "notes_on_the_results": {"notes": ["The valence bands are as high at the zone-boundary point k = (0, 0.5, 1), to within 0.01 eV."], "on_the_method": {"known_error": "In our tests on 19 halides to which it gave over 6 eV, HSE06 was 2 eV narrower than the measured gap on average."}}, "run_times": {"this_property": ["HSE06 single point with band energies (12 atoms, 49 k-points, bands at 3 k-points): 13 s on 16 vCPUs (Intel Xeon).", "r²SCAN+SOC single point with band energies (12 atoms, 50 k-points, with a search for the band edges over many further k-points): 8 s on 16 vCPUs (Intel Xeon).", "HSE06+SOC single point with band energies (12 atoms, 49 k-points, bands at 2 k-points): 2.0 min on 16 vCPUs (Intel Xeon).", "Together these used 37 vCPU-minutes."]}}